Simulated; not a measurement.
{"formula": "Mg2B2O5", "space_group": "P2_1/c", "property": "refractive index and optical absorption", "method": {"name": "r²SCAN by independent particles, moved to HSE06's gap, without excitons, local fields, phonons or spin–orbit coupling", "program": "dft", "known_error": "In our tests on 54 crystals with direct gaps over 1.2 eV, it missed the refractive index measured below the gap by 3% on average, while Abbe numbers were about a quarter too high, and absorption near the edge was often only half the measured."}, "notes": ["The onsets share the error of HSE06's gap. In our tests on 19 crystals other than halides to which it gave over 6 eV, HSE06 missed the measured gap, mostly an edge of absorption, by 0.65 eV on average, and was usually too narrow.", "The remaining notes are on the crystal's structure and ground state.", "The gap in r²SCAN is typically 20 to 30% too narrow, by our tests."], "values": {"refractive_index_at_long_wavelengths": 1.61, "electronic_permittivity": 2.61, "refractive_index_at_589_nm": 1.63, "refractive_index_at_589_nm_by_polarisation": {"along b": 1.59, "at 30° from a": 1.63, "at 45° from c": 1.66}, "birefringence_at_long_wavelengths": 0.062, "birefringence_at_589_nm": 0.064, "abbe_number": 80, "onset_of_direct_absorption_at_1_per_μm_eV": 7.41, "onset_above_band_gap_eV": 0.2, "onset_of_direct_absorption_at_10_per_μm_eV": 8.78, "direct_absorption_at_589_nm_per_μm": 0, "efficiency_of_an_ideal_solar_cell_0.5_μm_thick_by_direct_absorption_percent": 0.0}, "measured": ["Measured: refractive index 1.639 (suanite, at 589 nm, biaxial crystal)."], "structure": {"cell": {"a": 9.197, "b": 3.109, "c": 12.393, "beta": 104.95}, "sites": [["Mg", "4e", 0.1025, 0.2557, 0.4372], ["Mg", "4e", 0.352, 0.7316, 0.3549], ["B", "4e", 0.1682, 0.1624, 0.6902], ["B", "4e", 0.3572, 0.6886, 0.091], ["O", "4e", 0.0549, 0.2535, 0.0978], ["O", "4e", 0.178, 0.2328, 0.2978], ["O", "4e", 0.2587, 0.7543, 0.4887], ["O", "4e", 0.2977, -0.072, 0.6814], ["O", "4e", 0.4932, 0.232, 0.3875]], "relaxed_in": "r²SCAN", "starting_structure": "a measured one from the Crystallography Open Database"}, "ground_state": {"method": "r²SCAN", "program": "dft", "energy_above_hull_meV_per_atom": 0, "magnetic_order": "none"}, "notes_on_the_results": {"notes": ["Every transition is moved up by 1.14 eV, which makes the least direct gap 7.24 eV, as in HSE06. The band gap in HSE06 is 7.21 eV, and without phonons nothing is absorbed between the two.", "The transition across r²SCAN's least direct gap, at Γ, is allowed: its Kane energy 2|p|²/m is 1.06 eV, as a mean over polarisations.", "Some polarisation reaches 1 per μm at 7.26 eV, and at 8.06 eV all of them do, a spread of 0.80 eV. The first polarisation lies at 4° from c and the last along b, 90° apart.", "Up to 14 eV, the mean ε₂, smoothed, has peaks of 3.4 at 10.1 eV and 2.9 at 12.1 eV."]}, "run_times": {"this_property": ["HSE06 single point with band energies (36 atoms, 18 k-points, bands at 7 k-points): 41 s on 16 vCPUs (AMD EPYC).", "r²SCAN single point with independent-particle optics, 2 runs (36 atoms, 56 k-points): 12 s (1 k-point for the optics, 62 empty bands) and 3.0 min (90 empty bands) on 16 vCPUs (AMD EPYC).", "Together these used 62 vCPU-minutes."]}}